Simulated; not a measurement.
{"formula": "Ba2Sc2O5", "space_group": "C2/c", "property": "electronic permittivity and Born charges", "method": {"name": "HSE06 perturbation theory, with the ions held, on the structure from r²SCAN", "program": "dft", "known_error": "In our tests of HSE06 on 19 crystals without moments, the electronic permittivity was typically 2% from the measured one, and at worst 35% too low."}, "notes": ["The indices and the reflectance, at normal incidence, hold well below the gap and above the vibrations, and the polarisability is by Clausius and Mossotti's relation. A single permittivity is a mean over directions, and the single index and the reflectance follow from the mean electronic permittivity. The principal indices are listed lowest first, and the birefringence is their spread.", "Tensors have x along a and y in the plane of a and b, and a Born tensor is that of the atom at its site's listed position, with a row for each direction of the field. An element's sites are numbered in the structure's order.", "The structure's stability wasn't tested in HSE06.", "The remaining notes are on the crystal's structure and ground state.", "The gap in r²SCAN is typically 20 to 30% too narrow, by our tests."], "caution": "The crystal's structure or ground state is in some doubt; see the notes after the results.", "structure": {"cell": {"a": 9.441, "b": 8.231, "c": 8.165, "beta": 91.52}, "sites": [["Ba", "8f", 0.2419, 0.4498, 0.3106], ["Sc", "8f", 0.0325, 0.2365, 0.0173], ["O", "4a", 0, 0, 0], ["O", "4c", 0.25, 0.25, 0], ["O", "4e", 0, 0.2841, 0.25], ["O", "8f", 0.1217, 0.3466, 0.5947]], "relaxed_in": "r²SCAN", "starting_structure": "a calculated one from the Materials Project"}, "values": {"electronic_permittivity": 3.5, "refractive_index": 1.87, "principal_refractive_indices": [1.831, 1.876, 1.905], "birefringence": 0.074, "reflectance_below_the_gap": 0.092, "electronic_polarisability_Å3_per_formula_unit": 17.2, "electronic_permittivity_tensor": [[3.5, 0, 0.14], [0, 3.52, 0], [0.14, 0, 3.48]], "born_charges_e": [{"site": "Ba", "mean": 2.61, "tensor": [[2.52, -0.02, 0.21], [0.06, 2.63, -0.25], [0.26, -0.24, 2.68]]}, {"site": "Sc", "mean": 3.33, "tensor": [[3.49, -0.33, 0.25], [-0.34, 3.35, 0.01], [0.24, 0.08, 3.14]]}, {"site": "O1", "mean": -2.32, "tensor": [[-1.85, -0.09, -0.23], [-0.31, -3.66, -0.06], [-0.25, -0.23, -1.46]]}, {"site": "O2", "mean": -2.41, "tensor": [[-3.42, -0.07, 0.22], [0.03, -1.95, 0], [0.12, 0.03, -1.86]]}, {"site": "O3", "mean": -2.33, "tensor": [[-1.93, 0, 0.14], [0, -1.58, 0], [0.24, 0, -3.48]]}, {"site": "O4", "mean": -2.41, "tensor": [[-2.41, -0.48, -0.52], [-0.61, -2.39, -0.32], [-0.55, -0.31, -2.42]]}]}, "ground_state": {"method": "r²SCAN", "program": "dft", "energy_above_hull_meV_per_atom": 145, "magnetic_order": "none"}, "notes_on_the_results": {"notes": ["The remaining notes are on the crystal's structure and ground state.", "Another structure of this formula, one from the Materials Project in space group Pbam, lies 127 meV per atom below the crystal."]}, "run_times": {"this_property": ["HSE06 single point (18 atoms, 8 k-points): 11 s on 16 vCPUs (Intel Xeon).", "HSE06 DFPT permittivity and Born charges with their ground state (18 atoms, 8 k-points, further k-points of its own for the field's response): 87 s on 16 vCPUs (Intel Xeon).", "Together these used 26 vCPU-minutes."]}}